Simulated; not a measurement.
{"formula": "MgCoSn2V3(PO4)6", "space_group": "P1", "property": "magnetic ground state among collinear orders", "method": {"name": "r²SCAN+U (U = 2.3 eV on Co and 1 eV on V)", "program": "dft", "known_error": "On oxides and halides with a U in our tests, it told rightly whether a magnet has a net moment or is an antiferromagnet in 158 of 184, missed measured ordered moments by 0.3 μB on average, and gave an order to 10 of 11 that really have none. Its competing phases and elements may have used any of our builds. Put on one zero, their energies agreed within 0.13 meV per atom in nine of ten, but about one magnetic run in fifty ended in another state."}, "notes": ["The moments are spins alone, and a site's is that within a sphere whose radius is about 0.4 of its atom's shortest bond.", "A label such as V1 counts that element's sites, in the structure's order.", "The values with spin–orbit coupling rest on a further run, with no atom moved and the spins started along c. All the others leave it out.", "In our tests on oxides, the gap in r²SCAN with a U missed measured ones by 0.5 eV on average, and was about as often too wide as too narrow."], "caution": "Some of these results are doubtful; see the notes after them.", "values": {"magnetic_order": "ferrimagnetic", "kind_of_order_is_decided_in_this_method": false, "net_moment_μB_per_formula_unit": 2.0, "magnetisation_T": 0.05, "site_moments_μB": {"Co": -2.57, "V1": 1.5, "V2": 0.85, "V3": 1.5, "O5": -0.03, "O7": -0.05}, "with_spin_orbit": {"sizes_of_spin_moments_μB": {"Co": 2.57, "V": {"from": 0.85, "to": 1.5}}, "net_spin_moment_μB_per_formula_unit": 2.0}, "without_it_on_the_same_k_points": {"sizes_of_spin_moments_μB": {"Co": 2.57, "V": {"from": 0.85, "to": 1.5}}, "net_spin_moment_μB_per_formula_unit": 2.0}, "list_of_orders": [{"order": "the ground state's order (spins opposed in all of the Co–V1 pairs at 4.43 Å, all of the Co–V3 pairs at 4.72 Å, none of the V1–V2 pairs at 4.74 Å and none of the V2–V3 pairs at 4.78 Å)", "energy_meV_per_magnetic_atom": -0.3}, {"order": "spins opposed in all of the Co–V1 pairs at 4.43 Å, all of the Co–V3 pairs at 4.72 Å, none of the V1–V2 pairs at 4.74 Å and all of the V2–V3 pairs at 4.78 Å", "energy_meV_per_magnetic_atom": -0.1}, {"order": "spins opposed in none of the Co–V1 pairs at 4.43 Å, none of the Co–V3 pairs at 4.72 Å, none of the V1–V2 pairs at 4.74 Å and all of the V2–V3 pairs at 4.78 Å", "energy_meV_per_magnetic_atom": -0.1}, {"order": "parallel spins", "energy_meV_per_magnetic_atom": 0}]}, "structure": {"cell": {"a": 8.268, "b": 8.467, "c": 9.086, "alpha": 63.09, "beta": 63.16, "gamma": 60.19}, "sites": [["Mg", "1a", 0.0087, 0.0056, -0.0039], ["Co", "1a", 0.9908, 0.7283, 0.8696], ["Sn", "1a", 0.4576, 0.0696, 0.8108], ["Sn", "1a", 0.8392, 0.5898, 0.2784], ["V", "1a", 0.1865, 0.9074, 0.2974], ["V", "1a", 0.4564, 0.2366, 0.4079], ["V", "1a", 0.6693, 0.4257, 0.7908], ["P", "1a", 0.0748, 0.1135, 0.6025], ["P", "1a", 0.2838, 0.5993, 0.1099], ["P", "1a", 0.3603, 0.5355, 0.5968], ["P", "1a", 0.5697, 0.0456, 0.1007], ["P", "1a", 0.7874, 0.8242, 0.593], ["P", "1a", 0.8522, 0.3171, 0.1066], ["O", "1a", 0.0417, 0.1492, 0.1354], ["O", "1a", 0.0831, 0.9527, 0.7768], ["O", "1a", 0.1153, 0.0489, 0.4565], ["O", "1a", 0.1176, 0.59, 0.078], ["O", "1a", 0.1645, 0.5523, 0.7314], ["O", "1a", 0.2108, 0.8074, 0.1093], ["O", "1a", 0.2397, 0.1834, 0.5577], ["O", "1a", 0.2927, 0.4737, 0.2922], ["O", "1a", 0.3553, 0.6741, 0.4178], ["O", "1a", 0.4449, 0.94, 0.1373], ["O", "1a", 0.4551, 0.328, 0.5771], ["O", "1a", 0.4731, 0.5542, 0.97], ["O", "1a", 0.4971, 0.1361, 0.2389], ["O", "1a", 0.4988, 0.5532, 0.6516], ["O", "1a", 0.5718, 0.1901, 0.9183], ["O", "1a", 0.5966, 0.9826, 0.5496], ["O", "1a", 0.6838, 0.2926, 0.2716], ["O", "1a", 0.7864, 0.8986, 0.0918], ["O", "1a", 0.7829, 0.6287, 0.6572], ["O", "1a", 0.7803, 0.8779, 0.742], ["O", "1a", 0.8356, 0.2866, 0.9585], ["O", "1a", 0.8541, 0.5136, 0.065], ["O", "1a", 0.8809, 0.2782, 0.6298], ["O", "1a", 0.9576, 0.8426, 0.4304]], "relaxed_in": "r²SCAN+U (U = 2.3 eV on Co and 1 eV on V)", "starting_structure": "a calculated one from the Materials Project"}, "ground_state": {"method": "r²SCAN+U", "program": "dft", "energy_above_hull_meV_per_atom": 59}, "notes_on_the_results": {"notes": ["By their coarse meshes of k-points, the list's energies can be several meV off.", "The lowest orders that were compared lie within 1 meV per magnetic atom of each other, so in this method the crystal would order only below about 10 K, if at all, unless other pairs of spins couple more strongly.", "The magnetic order is undecided, since the lowest states are too close to rank with confidence. One of them has opposed spins and no net moment, and the values are for another. Spins are opposed in all of the Co–V1 pairs at 4.43 Å and in all of the Co–V3 pairs at 4.72 Å.", "This is the lowest state found from 65 collinear starts. The list's distances and energies, per Co or V atom, are from rougher runs with fewer k-points, on the structure relaxed from parallel spins. With the full k-points, and relaxed only where that promised a gain, this state lies 0.3 meV per Co or V atom below parallel spins. Relaxing this order promised next to no gain, so its structure is the one to which the parallel start relaxed. In the rougher runs, an opposed order at +3.6 meV per Co or V atom has a gap in r²SCAN+U that is 0.07 eV wider than parallel spins'. The list leaves out further states, from 0.0 up.", "The electrons with a U may settle in several states, and this is the lowest that a search found in this cell."]}}